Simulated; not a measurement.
{"formula": "Y2CoPd", "space_group": "P4/mmm", "property": "plasma frequency and Fermi velocity", "method": {"name": "r²SCAN", "program": "The DFT code and BoltzTraP2 26.3.1", "known_error": "In our tests on 28 metals, its plasma frequencies missed the measured ones by 13% in the median and were mostly too high, most of all in the magnets Fe and FeSn, at 1.7 and 2.6 times the measured."}, "notes": ["BoltzTraP2 interpolated the bands from 550 irreducible k-points. The sums over the Fermi surface are at 300 K, without spin–orbit coupling. The plasma frequency is Drude's, unscreened. All electrons are taken to have one mean free path λ, which isn't calculated. Correlations that make electrons heavier are left out.", "These are the figures of the magnetic order that is given, and can change much with that order.", "The remaining notes are on the crystal's structure and ground state.", "r²SCAN puts the magnetic metals Cr, Fe and Co too low in energy beside many of their compounds, so one that has been made can seem unstable, most of all where that element is among its competing phases.", "r²SCAN can give a metal moments that are too large, or that the real one lacks, and can choose the wrong order."], "values": {"plasma_frequency_eV": 4.89, "rms_fermi_velocity_1e5_m_per_s": 6.45, "resistivity_times_mean_free_path_1e-16_ohm_m2": 13.7, "lowest_plasma_frequency_eV": 4.61, "highest_plasma_frequency_eV": 5.03, "resistivity_times_mean_free_path_along_best_axis_1e-16_ohm_m2": 12.7, "resistivity_times_mean_free_path_along_worst_axis_1e-16_ohm_m2": 16.3, "spin_polarisation_of_current_percent": 43}, "structure": {"cell": {"a": 3.456, "c": 6.86}, "sites": [["Y", "2g", 0, 0, 0.2416], ["Co", "1c", 0.5, 0.5, 0], ["Pd", "1d", 0.5, 0.5, 0.5]], "relaxed_in": "r²SCAN", "starting_structure": "a calculated one from the Alexandria database"}, "ground_state": {"method": "r²SCAN", "program": "dft", "energy_above_hull_meV_per_atom": 5, "magnetic_order": "ferromagnetic"}, "notes_on_the_results": {"notes": ["The plasma frequency is 5.03 eV in the ab plane and 4.61 along c, with a root mean square of 4.89.", "The resistivity times λ is 12.7 × 10⁻¹⁶ Ω m² in the ab plane and 16.3 along c, with a harmonic mean of 13.7.", "The mean plasma frequency is 4.14 eV for the majority spin and 2.61 eV for the minority spin, which add in squares. In these sums the two spins have 0.30 and 0.16 states per eV and atom, with root-mean-square velocities of 6.74 and 5.87 × 10⁵ m/s. With one relaxation time, the current's spin polarisation is 43%, in favour of the majority spin."]}, "run_times": {"this_property": ["r²SCAN single point with band energies, 5 runs (4 atoms, 3,136 k-points, spin-polarised): from 13 s (bands at 105 k-points) to 18 s (bands at 320 k-points) on 16 vCPUs (AMD EPYC), summing to 81 s.", "BoltzTraP2, band interpolation and Boltzmann transport, 3 runs (4 atoms, 7 bands): from 21 s (105 irreducible k-points) to 26 s (243 irreducible k-points) on 4 vCPUs (AMD EPYC), summing to 68 s.", "Together these used 26 vCPU-minutes."]}}